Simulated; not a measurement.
{"formula": "CdAmTiSbO7", "space_group": "Imma", "property": "orbital make-up of the electronic states", "method": {"name": "r²SCAN, with Löwdin's projections of the states", "program": "our DFT code", "known_error": "In our tests on 61 crystals, our DFT code and VASP agreed within 0.05 eV on a centre and 1 point on a share nine times in ten, but another choice of orbitals often changes a share by 10 to 60% of itself, and typically moves a centre by 0.1 eV, or by 0.3 for an early metal's d and 0.7 for a metal's p."}, "notes": ["Our DFT code projects the states on free atoms' orbitals, made orthogonal by Löwdin's method, and our own script averages over energy, so counts and shares are approximate.", "A shell's centre is the mean energy of the middle 80% of its filled states, over all its element's atoms, and its marks are the means around their 10% and 90% points. Its count includes its share of the bonds, so a formally empty shell has one too.", "What a shell has below the lowest energy that is counted, as in the 2s bands of N, O and F, is left out, so its count can be short.", "In our tests against measurement (in arXiv:1505.05245 and arXiv:2007.11150), r²SCAN put the d states of Zn and Cd 1.6 to 3.2 eV too high.", "Energies are from the valence-band top, and states are counted down to −12 eV, or −17 for Cd 4d and Sb 5s. A shell may have gaps between its marks, so its centre is a mean and needn't be a level. Weight in a distant band can pull a mark far out, and the centre too.", "In reality the 5f states of Am are much changed by spin–orbit coupling and by correlation, which are left out, so their figures are only a rough guide.", "The shares of the highest filled and the lowest empty state are means over any states that are degenerate with them. Those within 0.3 eV can differ, since a flatter band nearby can outweigh that state.", "The rest of the states lies in shells that aren't named, such as most elements' outer s, or in no orbital, as between the atoms. Most metals' empty p shells aren't projected on, so their neighbours' counts and shares take in part of that weight.", "The d shell of Am is wide enough to take in part of the neighbours' states, so its weight in the filled states can be too high.", "These states are calculated without spin–orbit coupling, which would split Sb 5p.", "The remaining notes are on the crystal's structure and ground state.", "Nearly all the compounds of Am from which the hull is built are copies of like elements' compounds, so a missing competing phase is likelier than usual.", "A partly filled 5f shell has several states in r²SCAN, and a calculation can end in one that is up to 0.1 eV per atom above the lowest, with another gap and another ranking of the magnetic orders. In our tests against measurement, r²SCAN bound trivalent americium too weakly, by about 0.8 eV for each Am atom, and tetravalent by 0.4. So it can make americium divalent where it really isn't.", "The ground state's moments on americium are the spins alone, without the orbital moments that spin–orbit coupling brings. In trivalent americium, the usual kind, the orbital moment cancels the spin, so americium may really have no moment.", "r²SCAN puts the filled 5f levels of americium too high and the empty ones too low, so the real gap may be much wider than r²SCAN's, as it was by 1.5 to 2 eV in our tests of three dioxides.", "r²SCAN can choose the wrong magnetic order, or give one to a crystal that really has none."], "caution": "The crystal's structure or ground state is in some doubt; see the notes after the results.", "structure": {"cell": {"a": 7.22, "b": 7.392, "c": 10.224}, "sites": [["Cd", "4c", 0.25, 0.25, 0.25], ["Am", "4a", 0, 0, 0], ["Ti", "4d", 0.25, 0.25, 0.75], ["Sb", "4b", 0, 0, 0.5], ["O", "4e", 0, 0.25, 0.1296], ["O", "4e", 0, 0.25, 0.423], ["O", "4e", 0, 0.25, 0.8237], ["O", "16j", 0.1998, 0.056, 0.6237]], "relaxed_in": "r²SCAN", "starting_structure": "a guess, made by putting other elements into another crystal's structure, with its cell estimated from like compounds, by learned potentials and a fit to DFT's volumes"}, "values": {"filled_shells": {"Cd 4d": {"electrons_per_atom": 9.9, "centre_eV": -8.59, "lower_mark_eV": -8.9, "upper_mark_eV": -7.2}, "Am 6d": {"electrons_per_atom": 1.1, "centre_eV": -5.09, "lower_mark_eV": -7.2, "upper_mark_eV": -3.3}, "Am 5f": {"electrons_per_atom": 6.3, "centre_eV": -0.91, "lower_mark_eV": -2.7, "upper_mark_eV": -0.3}, "Ti 3d": {"electrons_per_atom": 1.9, "centre_eV": -5.46, "lower_mark_eV": -7.3, "upper_mark_eV": -3.6}, "Sb 5s": {"electrons_per_atom": 0.6, "centre_eV": -10.26, "lower_mark_eV": -10.9, "upper_mark_eV": -7.6}, "Sb 5p": {"electrons_per_atom": 1.0, "centre_eV": -6.95, "lower_mark_eV": -8.5, "upper_mark_eV": -4.8}, "O 2p": {"electrons_per_atom": 5.0, "centre_eV": -4.57, "lower_mark_eV": -7.3, "upper_mark_eV": -3.0}}, "shares_within_0.3_eV_of_the_valence_band_top_percent": {"Am 5f": 85, "O 2p": 11, "Am 6d": 1, "Ti 3d": 1, "the rest": 2}, "shares_within_0.3_eV_of_the_conduction_band_bottom_percent": {"Am 5f": 81, "O 2p": 11, "Ti 3d": 3, "Am 6d": 1, "the rest": 3}, "shares_of_the_highest_filled_state_percent": {"Am 5f": 80, "O 2p": 18, "the rest": 2}, "shares_of_the_lowest_empty_state_percent": {"Am 5f": 85, "O 2p": 8, "Am 6d": 2, "Ti 3d": 1, "Sb 5p": 1, "the rest": 3}, "other_spins_edge_below_the_valence_band_top_eV": 2.59, "other_spins_edge_above_the_conduction_band_bottom_eV": 0.27, "top_and_bottom_have_opposite_spins": false}, "ground_state": {"method": "r²SCAN", "program": "our DFT code", "energy_above_hull_meV_per_atom": 0, "magnetic_order": "ferromagnetic", "kind_of_order_is_decided_in_this_method": false}, "notes_on_the_results": {"notes": ["The remaining notes are on the crystal's structure and ground state.", "The magnetic order is undecided, since the lowest states are too close to rank with confidence.", "The gap depends on the order: in r²SCAN and on the same k-points, another state, with opposed spins and no net moment, has a gap that is 0.07 eV wider."]}, "run_times": {"this_property": ["Our DFT code, r²SCAN single point with density of states (22 atoms, 5×5×5 k-mesh, 10×10×10 k-mesh for the density of states, spin-polarised): 2.3 min on 16 vCPUs (Intel Xeon)."]}}